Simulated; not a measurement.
{"formula": "LiCaGaF6", "space_group": "P-31c", "property": "Seebeck coefficient against doping and temperature", "of": {"carriers": "electrons"}, "method": {"name": "Boltzmann equation at a constant relaxation time, on HSE06's bands with spin–orbit coupling, as our own script fitted them to its levels and r²SCAN's", "program": "The DFT code and BoltzTraP2 26.3.1", "known_error": "In our only tests with gaps over 1 eV in r²SCAN, on three oxides and TiCoSb, whose gaps reach 2.2 eV, it fell short of all 14 measured coefficients, typically by a third. Our checks add no k-points between the lines that a note describes, so a value can occasionally be off by several times what they show, above all where many bands cross near an edge, as in a supercell."}, "notes": ["Each mass is that of one parabolic band with as many electrons and the same conductivity or Seebeck coefficient.", "The values without an axis are for grains of all orientations side by side.", "While one sign of carrier conducts, the coefficient depends on how the relaxation time changes with energy, and not on its length. The second set of values has scattering in proportion to the density of states, which in doped crystals missed measurements by more, nearly always falling short, and sometimes had the wrong sign.", "The highest power factor is sought among the dopings of 10¹⁷ to 10²¹ per cm³ that give the coefficient the carriers' own sign, and leave the Fermi level within 0.5 eV of the gap.", "Doping only moves the Fermi level in the static crystal's bands, which is crude at 10²¹ per cm³. Phonon drag and polarons are left out, and whether the crystal can be so doped or so heated isn't calculated.", "The remaining notes are on the crystal's structure and ground state.", "The gap of a halide in r²SCAN is typically 25 to 35% too narrow, by our tests."], "values": {"net_doping_per_cm3": [1e+18, 1e+19, 1e+20, 1e+21], "seebeck_coefficient_microvolt_per_K": {"300 K": [-428, -236, -81, null], "600 K": [-518, -322, -142, null], "900 K": [-572, -374, -187, null]}, "seebeck_coefficient_with_scattering_by_density_of_states_microvolt_per_K": {"300 K": [-384, -194, null, null], "600 K": [-472, -277, -105, null], "900 K": [-524, -327, -144, null]}, "seebeck_coefficient_by_axis_microvolt_per_K": {"a": {"300 K": [-428, -236, -81, null], "600 K": [-518, -322, -142, null], "900 K": [-572, -374, -187, null]}, "c": {"300 K": [null, null, null, null], "600 K": [-518, -322, -142, null], "900 K": [-572, -375, -187, null]}}, "conductivity_over_relaxation_time_1e18_per_ohm_m_s": {"300 K": [0.046, 0.46, 4.5, null], "600 K": [0.045, 0.45, 4.4, null], "900 K": [0.044, 0.44, 4.4, null]}, "conductivity_over_relaxation_time_by_axis_1e18_per_ohm_m_s": {"a": {"300 K": [0.046, 0.46, 4.5, null], "600 K": [0.045, 0.45, 4.4, null], "900 K": [0.044, 0.44, 4.4, null]}, "c": {"300 K": [null, null, 4.5, null], "600 K": [0.045, 0.45, 4.4, null], "900 K": [0.044, 0.44, 4.4, null]}}, "fermi_level_above_the_conduction_band_bottom_eV": {"300 K": [-0.06, 0.0, 0.12, null], "600 K": [-0.18, -0.06, 0.11, null], "900 K": [-0.32, -0.14, 0.08, null]}, "conductivity_mass_in_electron_masses": {"300 K": [0.61, 0.61, 0.63, null], "600 K": [0.62, 0.62, 0.64, null], "900 K": [0.64, 0.64, 0.65, null]}, "seebeck_mass_in_electron_masses": {"300 K": [0.6, 0.6, 0.61, null], "600 K": [0.61, 0.61, 0.61, null], "900 K": [0.61, 0.61, 0.62, null]}, "highest_power_factor_over_relaxation_time_1e10_W_per_m_K2_s": {"300 K": 3.2, "600 K": null, "900 K": 16}, "doping_at_that_power_factor_per_cm3": {"300 K": 4e+19, "600 K": null, "900 K": 2e+20}, "seebeck_coefficient_at_that_power_factor_microvolt_per_K": {"300 K": -134, "600 K": null, "900 K": -133}, "gap_of_these_bands_eV": 9.15}, "structure": {"cell": {"a": 5.065, "c": 9.771}, "sites": [["Li", "2c", "1/3", "2/3", 0.25], ["Ca", "2b", 0, 0, 0], ["Ga", "2d", "2/3", "1/3", 0.25], ["F", "12i", 0.017, 0.3665, 0.6407]], "relaxed_in": "r²SCAN", "starting_structure": "a calculated one from the Materials Project"}, "ground_state": {"method": "r²SCAN", "program": "dft", "energy_above_hull_meV_per_atom": 0, "magnetic_order": "none"}, "notes_on_the_results": {"notes": ["The bands are r²SCAN's, corrected by a fit to HSE06's own levels at 38 k-points. Near the edges the fit misses a point that is left out of it by about 4 meV, on average.", "The bands have a gap of 9.15 eV, against a gap of 7.68 eV in r²SCAN with spin–orbit coupling.", "Within 0.3 eV of their bottom, the conduction bands have minima at Γ (one valley).", "The sums count the calculated bands' states within 1.2 eV of the band edges, with BoltzTraP2's limit on the Fermi function's argument (fd._FD_XMAX) set to 60. For the second set, our script finds the mean squared velocity at each energy in bins of 0.005 meV, on up to eight randomly shifted k-meshes.", "BoltzTraP2 interpolated the bands from 175 k-points that symmetry leaves distinct, and misses further points near the edges by about 3 meV. The crystal's lattice planes lie up to 9.8 Å apart, so each k-point near a band edge was put on a line of 16 across the zone, at right angles to those planes. As a check, the sums were repeated with lines of half as many, and with a Fourier series that is smoother from one line to the next, each time with other random shifts. That changes the given tables of Seebeck coefficients and conductivities by 5% or less, with a coefficient's size taken as at least 86 μV/K and at most 500. Any that it changes by over 5%, or doesn't give, is null, as is an axis's coefficient wherever its conductivity is. So is any mass or power factor that rests on one, or itself changes by over 10%, or whose best doping isn't settled.", "A Seebeck coefficient is also null where the Fermi level would lie over 0.5 eV beyond the gap, which wasn't calculated."]}, "run_times": {"this_property": ["r²SCAN+SOC single point with band energies, 3 runs (18 atoms, 48 k-points): from 8 s (bands at 8 k-points) to 26 s (bands at 56 k-points) on 16 vCPUs (Intel Xeon), summing to 60 s.", "Gaussian-process model of a hybrid's correction to the bands, 3 runs: 1 to 2 s each on 4 vCPUs (AMD EPYC), summing to 4 s.", "HSE06+SOC single point with band energies, 3 runs (18 atoms, 32 k-points, light settings): from 1.7 min (bands at 12 k-points) to 3.0 min (bands at 9 k-points) on 16 vCPUs, summing to 7.6 min.", "r²SCAN+SOC single point with band energies, 2 runs (18 atoms, 48 k-points, bands at 65 k-points): 80 to 86 s each on 16 vCPUs (Intel Xeon).", "BoltzTraP2, band interpolation and Boltzmann transport, 3 runs (18 atoms, 24 bands): from 53 s to 62 s (both of those: 175 irreducible k-points) on 4 vCPUs (AMD EPYC), summing to 2.9 min.", "BoltzTraP2, band interpolation and search for valleys (18 atoms, 24 bands, 51 irreducible k-points): 3 s on 4 vCPUs (AMD EPYC).", "Together these used 3.2 vCPU-hours."]}}